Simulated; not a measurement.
{"formula": "C6H8BrN", "space_group": "Pnma", "property": "electric field gradients and quadrupole couplings", "method": {"name": "r²SCAN+rVV10", "program": "dft", "known_error": "In our tests on 74 crystals, 83 quadrupole couplings of various elements lay typically 10% from the measured ones, and within 25% four times in five, though small ones can be far off."}, "notes": ["The gradients are for atoms at rest. Vzz is the tensor's principal value of largest size. A coupling is the size of eQVzz/h, for the isotope's tabulated quadrupole moment Q (Stone, IAEA, INDC(NDS)-0833, 2021). A site's number counts its element's sites in the structure's order.", "Our tests had no ²H, and no ¹⁴N in a molecule. Where water or a CH₃, NH₃ or NH₄ group turns, a measured coupling is an average, and can be far smaller.", "The remaining notes are on the crystal's structure and ground state.", "In a crystal of molecules, the gap in r²SCAN+rVV10 was typically 35 to 45% narrower than by G₀W₀ in our tests."], "caution": "Some of these results are doubtful; see the notes after them.", "values": {"sites": {"C1": {"Vzz_1e21_V_per_m2": -3.14, "asymmetry": 0.62}, "C2": {"Vzz_1e21_V_per_m2": 4.06, "asymmetry": 0.05}, "C3": {"Vzz_1e21_V_per_m2": 3.23, "asymmetry": 0.14}, "C4": {"Vzz_1e21_V_per_m2": -3.19, "asymmetry": 0.84}, "C5": {"Vzz_1e21_V_per_m2": 1.2, "asymmetry": 0.19}, "C6": {"Vzz_1e21_V_per_m2": 3.33, "asymmetry": 0.11}, "H1": {"Vzz_1e21_V_per_m2": 2.74, "asymmetry": 0.06, "isotope": "2H", "quadrupole_coupling_size_MHz": 0.19, "highest_NQR_line_MHz": 0.145}, "H2": {"Vzz_1e21_V_per_m2": 2.7, "asymmetry": 0.05, "isotope": "2H", "quadrupole_coupling_size_MHz": 0.187, "highest_NQR_line_MHz": 0.142}, "H3": {"Vzz_1e21_V_per_m2": 2.83, "asymmetry": 0.06, "isotope": "2H", "quadrupole_coupling_size_MHz": 0.196, "highest_NQR_line_MHz": 0.15}, "H4": {"Vzz_1e21_V_per_m2": 2.88, "asymmetry": 0.1, "isotope": "2H", "quadrupole_coupling_size_MHz": 0.199, "highest_NQR_line_MHz": 0.154}, "H5": {"Vzz_1e21_V_per_m2": 2.18, "asymmetry": 0.17, "isotope": "2H", "quadrupole_coupling_size_MHz": 0.151, "highest_NQR_line_MHz": 0.12}, "H6": {"Vzz_1e21_V_per_m2": 2.73, "asymmetry": 0.05, "isotope": "2H", "quadrupole_coupling_size_MHz": 0.189, "highest_NQR_line_MHz": 0.144}, "H7": {"Vzz_1e21_V_per_m2": 2.74, "asymmetry": 0.03, "isotope": "2H", "quadrupole_coupling_size_MHz": 0.189, "highest_NQR_line_MHz": 0.143}, "N": {"Vzz_1e21_V_per_m2": 1.95, "asymmetry": 0.56, "isotope": "14N", "quadrupole_coupling_size_MHz": 0.966, "highest_NQR_line_MHz": 0.861}, "Br": {"Vzz_1e21_V_per_m2": 6.44, "asymmetry": 0.31, "Vzz_axis": "towards a neighbouring H", "isotope": "79Br", "quadrupole_coupling_size_MHz": 48.1, "highest_NQR_line_MHz": 24.4}}}, "structure": {"cell": {"a": 12.748, "b": 6.211, "c": 8.278}, "sites": [["C", "4c", 0.0213, 0.25, 0.0124], ["C", "4c", 0.0737, 0.25, 0.7356], ["C", "4c", 0.1002, 0.25, 0.8989], ["C", "4c", 0.3933, 0.25, 0.6925], ["C", "4c", 0.4358, 0.25, 0.986], ["C", "4c", 0.469, 0.25, 0.8133], ["H", "4c", 0.0358, 0.25, 0.1414], ["H", "4c", 0.1344, 0.25, 0.6434], ["H", "4c", 0.1808, 0.25, 0.94], ["H", "4c", 0.3101, 0.25, 0.7168], ["H", "4c", 0.3599, 0.25, 0.4514], ["H", "4c", 0.5038, 0.25, 0.066], ["H", "8d", 0.1129, 0.6091, 0.5113], ["N", "4c", 0.4211, 0.25, 0.537], ["Br", "4c", 0.222, 0.25, 0.3115]], "relaxed_in": "r²SCAN+rVV10", "starting_structure": "a measured one from the Crystallography Open Database"}, "ground_state": {"method": "r²SCAN+rVV10", "program": "dft", "energy_above_hull_meV_per_atom": 161, "magnetic_order": "none"}, "notes_on_the_results": {"notes": ["By Löwdin's projections, Br's p orbital along the axis of Vzz holds 1.84 electrons, and the two across it 1.94 each on average. These counts move charge from anions to cations, so they compare only between sites with like neighbours, and to about 0.03 electron. In our tests an imbalance of under 0.2 electron followed the gradient poorly.", "Where the asymmetry is near 1, Vzz's sign and axis say little.", "The remaining notes are on the crystal's structure and ground state.", "Its volume ends 7% smaller than in the measured structure from which it began. The calculation leaves out thermal and zero-point expansion."]}, "run_times": {"this_property": ["r²SCAN+rVV10 single point with electric field gradients (64 atoms, 72 k-points): 18 s on 16 vCPUs (Intel Xeon).", "r²SCAN+rVV10 single point (64 atoms, 72 k-points): 36 s on 16 vCPUs (Intel Xeon).", "Together these used 14 vCPU-minutes."]}}